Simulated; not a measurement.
{"formula": "Cs2TlTaO4", "space_group": "Imm2", "property": "lattice thermal conductivity", "of": {"temperature_K": 300}, "method": {"name": "harmonic phonons by finite displacements in r²SCAN", "program": "Our DFT code for the forces and phonopy 4.13 for the interpolation, with our own scripts for the force constants and sums", "known_error": "In our tests of r²SCAN, 11 of 136 crystals with a measured structure had an imaginary mode, and in 7 crystals whose lowest mode was at 20i to 73i cm⁻¹, VASP's lay within 9 cm⁻¹ of it."}, "notes": ["Wavevectors q are in the reciprocal axes of the conventional cell.", "The vibrations are calculated without spin–orbit coupling, which can shift them with such heavy atoms.", "The remaining notes are on the crystal's structure and ground state.", "In a wide-gap oxide of Ti, V, Nb, Ta, Mo or W, the gap in r²SCAN is typically 0 to 15% below the measured edge of absorption, by our tests.", "With spin–orbit coupling a gap in r²SCAN is usually too narrow, so it needn't be nearer the real one than the gap without."], "values": {"conductivity_W_per_m_K": null}, "structure": {"cell": {"a": 6.358, "b": 8.885, "c": 6.946}, "sites": [["Cs", "4d", 0, 0.2492, 0], ["Tl", "2a", 0, 0, 0.4584], ["Ta", "2b", 0, 0.5, 0.555], ["O", "4c", 0.2605, 0, 0.2103], ["O", "4d", 0, 0.3274, 0.4078]], "relaxed_in": "r²SCAN", "starting_structure": "a calculated one from the Open Quantum Materials Database"}, "ground_state": {"method": "r²SCAN", "program": "our DFT code", "energy_above_hull_meV_per_atom": 5, "magnetic_order": "none"}, "notes_on_the_results": {"notes": ["No conductivity was calculated, since the Boltzmann equation needs every phonon to be real.", "There are imaginary modes at 3 of the 5 wavevectors that were calculated. The lowest calculated mode is 41i cm⁻¹ at q = (1/2, 0, 1/2). It has 31% of its kinetic energy on Tl, 28% on Ta, 25% on O and 16% on Cs. O moves furthest. So the crystal would distort at 0 K, unless zero-point motion prevents it. Heat can make such a structure stable, which harmonic phonons can't show."]}, "run_times": {"this_property": ["Our DFT code, r²SCAN single point, 66 runs: from 15 s (8 atoms, 4×4×4 k-mesh) to 47 s (16 atoms, 32 k-points) on 4 vCPUs (Intel Xeon), summing to 32 min.", "Our DFT code, r²SCAN DFPT permittivity and Born charges with their ground state (8 atoms, 48 k-points, further k-points of its own for the field's response): 24 s on 4 vCPUs (Intel Xeon).", "phonopy, phonon spectrum and thermal properties from given force constants (8 atoms): 4 s on 4 vCPUs (Intel Xeon).", "phonopy, phonon density of states from given force constants (8 atoms): 2 s on 4 vCPUs (AMD EPYC).", "Together these used 2.2 vCPU-hours."]}}